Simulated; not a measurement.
{"formula": "Rb4AuICl2", "space_group": "P2/m", "property": "effective masses", "method": {"name": "r²SCAN+rVV10 without spin–orbit coupling or phonons, as the bare bands' conductivity masses, averaged over each edge's carriers at 300 K", "program": "The DFT code and BoltzTraP2 26.3.1", "known_error": "We have no test on bands as narrow as its holes', whose masses depend strongly on the functional, and whose real carriers often hop as small polarons, while in our tests the electrons' masses of 12 semiconductors were 8% off HSE06's."}, "notes": ["A carrier's mass is the harmonic mean over directions.", "The distance to the next band is the least at one k-point, among the states within 0.1 eV of the edge.", "Spin–orbit coupling on its heavy atoms can change the masses markedly.", "Values are capped at 50 mₑ. A heavier mass is only rough, and the interpolation's noise can make it far too light.", "Coordinates of k are in the reciprocal axes of the conventional cell.", "The remaining notes are on the crystal's structure and ground state.", "In our tests on compounds of Rh, Ir, Pd, Pt or Au with oxygen or a halogen, the gap in r²SCAN+rVV10 was typically 30 to 50% narrower than HSE06's, which may itself be too wide."], "caution": "Some of these results are doubtful; see the notes after them.", "values": {"electron_mass_mₑ": 0.77, "electron_masses_by_direction_mₑ": {"along b": 0.52, "at 11° from [101]": 0.94, "at 11° from [10−1]": 1.1}, "electron_density_of_states_mass_mₑ": 1.2, "effective_density_of_conduction_states_at_300_K_per_cm3": 3.1e+19, "conduction_bottom_at": "zone-boundary point k = (0, 0, 0.5)", "distance_to_the_next_conduction_band_eV": 0.7, "hole_mass_mₑ": 3.1, "hole_masses_by_direction_mₑ": {"along b": 1.2, "along a": 6.1, "normal to the ab plane": "over 50"}, "hole_density_of_states_mass_mₑ": 4.7, "effective_density_of_valence_states_at_300_K_per_cm3": 2.5e+20, "valence_top_at": "zone-boundary point k = (0, 0.5, 0.5)", "distance_to_the_next_valence_band_eV": 0.71}, "structure": {"cell": {"a": 8.305, "b": 4.797, "c": 8.421, "beta": 109.22}, "sites": [["Rb", "2m", 0.2348, 0, 0.7245], ["Rb", "2n", 0.2501, 0.5, 0.27], ["Au", "1a", 0, 0, 0], ["I", "1e", 0.5, 0.5, 0], ["Cl", "1f", 0, 0.5, 0.5], ["Cl", "1g", 0.5, 0, 0.5]], "relaxed_in": "r²SCAN+rVV10", "starting_structure": "a calculated one from the Alexandria database"}, "ground_state": {"method": "r²SCAN+rVV10", "program": "dft", "energy_above_hull_meV_per_atom": 45, "magnetic_order": "none"}, "notes_on_the_results": {"notes": ["Holes, whose edge lies at the zone-boundary point k = (0, 0.5, 0.5): 1.25 mₑ along b, 6.07 along a and 360 normal to the ab plane, with a harmonic mean of 3.10. Their density-of-states mass, with all bands and valleys, is 4.67 mₑ. At the edge's own wavevector, the next band lies 0.80 eV lower. Among the states within 0.1 eV of the edge, that vertical distance falls to about 0.71 eV.", "HSE06 puts the conduction bottom at zone-boundary point k = (0, 0.5, 0), so the electrons' masses may differ from these.", "HSE06 puts the valence top at zone-boundary point k = (0, 0.5, 0), so the holes' masses may differ from these."]}, "run_times": {"this_property": ["r²SCAN+rVV10 single point with band energies, 6 runs (8 atoms, 32 k-points): from 7 s (bands at 52 k-points) to 16 s (bands at 320 k-points) on 16 vCPUs, summing to 65 s.", "BoltzTraP2, band interpolation and Boltzmann transport (8 atoms, 3 bands, 796 irreducible k-points): 19 s on 4 vCPUs (Intel Xeon).", "Together these used 19 vCPU-minutes."]}}